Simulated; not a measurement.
{"formula": "LaCrSe3", "space_group": "Pnma", "property": "lattice thermal conductivity", "of": {"temperature_K": 600}, "method": {"name": "the phonons' Boltzmann equation with three-phonon, four-phonon and isotope scattering but none by spins, and wave-like tunnelling between branches, on forces from r²SCAN", "program": "The DFT code, phono3py 4.13 and FourPhonon 1.3, with our own scripts for the force constants", "known_error": "In our test of r²SCAN near 300 K on 44 crystals that are bonded in three dimensions, it lay typically 13% above single crystals' measured values and 50% above polycrystals', and one in ten was off by a factor of 2. None of those was a metal or a magnet, or held hydrogen."}, "notes": ["The crystal is taken as perfectly ordered, and any mixing of its elements on one kind of site, as in a solid solution, would usually lower the conductivity, and greatly if their masses differ widely.", "The conductivity is a mean over directions, for the perfect lattice as it is at 0 K, whether or not that survives to this temperature.", "The strongest bonds set the cubic forces' share, which says little of a loosely held atom.", "The carriers' medians are weighted by the heat that each mode carries, and that of the free path needn't be the product of the other two. These medians follow whichever modes still carry the heat, so more scattering can raise them.", "Branches are counted from the lowest at each wavevector.", "The phonons' mesh has 273 wavevectors, and a listed mode's share of the heat is that of all its equivalent wavevectors together. The modes nearest Γ also stand for the longer waves that the mesh misses, so their shares, and those of the lowest frequencies, depend on the mesh.", "Tunnelling between branches is in the conductivity, and is left out of the shares of the heat and of the medians.", "An element's sites are numbered in the order in which the structure lists them.", "The heat capacity and the diffusivity too are the vibrations' alone.", "Wavevectors q are in the reciprocal axes of the conventional cell.", "The remaining notes are on the crystal's structure and ground state.", "r²SCAN can choose the wrong magnetic order, or give one to a crystal that really has none."], "caution": "Some of these results are doubtful; see the notes after them.", "structure": {"cell": {"a": 8.256, "b": 3.997, "c": 13.824}, "sites": [["La", "4c", 0.091, 0.25, 0.1717], ["Cr", "4c", 0.3394, 0.25, 0.9482], ["Se", "4c", 0.1931, 0.25, 0.788], ["Se", "4c", 0.3396, 0.25, 0.5054], ["Se", "4c", 0.487, 0.25, 0.1066]], "relaxed_in": "r²SCAN", "starting_structure": "a calculated one from the Materials Project"}, "values": {"conductivity_W_per_m_K": 1.6, "conductivity_by_axis_W_per_m_K": {"a": 1.2, "b": 2.4, "c": 1.2}, "isotopically_pure_conductivity_W_per_m_K": 1.6, "conductivity_in_100_nm_grains_W_per_m_K": 1.4, "conductivity_by_axis_within_one_100_nm_grain_W_per_m_K": {"a": 1.1, "b": 2.0, "c": 1.0}, "frequency_below_which_heat_is_carried_in_100_nm_grains_cm-1": {"50%": 63, "90%": 125}, "percent_of_heat_by_the_lowest_three_branches_in_100_nm_grains": 39, "lattice_thermal_diffusivity_mm2_per_s": 0.88, "isochoric_heat_capacity_MJ_per_m3_K": 1.79, "heat_carriers": {"median_free_path_nm": 9.4, "median_speed_km_per_s": 2.2, "median_lifetime_ps": 4.1, "percent_of_heat_capacity_that_carries_half_the_heat": 1.5}, "frequency_below_which_heat_is_carried_cm-1": {"50%": 54, "90%": 120}, "percent_of_heat_by_frequency_cm-1": {"0 to 40": 31, "40 to 60": 23, "60 to 80": 13, "80 to 100": 12, "100 to 120": 10, "120 to 140": 5, "140 to 160": 2, "over 160": 3}, "percent_of_heat_by_branch": {"1": 16, "2": 16, "3": 12, "4": 8, "5": 9, "6": 2, "7 to 60": 36}, "modes_that_carry_the_most_heat": [{"branch": 3, "at": "q = (0, 1/13, 0)", "equivalent_wavevectors": 2, "frequency_cm-1": 31, "speed_km_per_s": 4.7, "lifetime_ps": 24, "percent_of_heat": 4.5}, {"branch": 5, "at": "q = (1/7, 1/13, 1/3)", "equivalent_wavevectors": 8, "frequency_cm-1": 53, "speed_km_per_s": 4.2, "lifetime_ps": 4.9, "percent_of_heat": 2.5}, {"branch": 5, "at": "q = (0, 1/13, 1/3)", "equivalent_wavevectors": 4, "frequency_cm-1": 47, "speed_km_per_s": 4.4, "lifetime_ps": 7.0, "percent_of_heat": 2.3}, {"branch": 4, "at": "q = (1/7, 0, 1/3)", "equivalent_wavevectors": 4, "frequency_cm-1": 43, "speed_km_per_s": 4.2, "lifetime_ps": 6.4, "percent_of_heat": 2.0}, {"branch": 1, "at": "q = (1/7, 1/13, 0)", "equivalent_wavevectors": 4, "frequency_cm-1": 20, "speed_km_per_s": 2.4, "lifetime_ps": 25, "percent_of_heat": 2.0}, {"branch": 2, "at": "q = (1/7, 1/13, 1/3)", "equivalent_wavevectors": 8, "frequency_cm-1": 32, "speed_km_per_s": 2.6, "lifetime_ps": 9.7, "percent_of_heat": 1.9}, {"branch": 2, "at": "q = (0, 1/13, 1/3)", "equivalent_wavevectors": 4, "frequency_cm-1": 28, "speed_km_per_s": 2.6, "lifetime_ps": 15, "percent_of_heat": 1.8}, {"branch": 3, "at": "q = (1/7, 1/13, 0)", "equivalent_wavevectors": 4, "frequency_cm-1": 41, "speed_km_per_s": 4.5, "lifetime_ps": 6.2, "percent_of_heat": 1.8}], "heat_capacity_weighted_anharmonic_linewidth_percent_of_frequency": 2.3, "cubic_forces_at_classical_thermal_displacements_percent_of_harmonic": 23, "four_phonon_percent_of_heat_carrying_phonons_scattering": 13, "tunnelling_percent_of_conductivity": 15}, "ground_state": {"method": "r²SCAN", "program": "dft", "energy_above_hull_meV_per_atom": 0, "magnetic_order": "antiferromagnetic"}, "notes_on_the_results": {"notes": ["The force constants were fitted to the forces in 36 randomly displaced supercells, without the long-range forces of Born charges, which couldn't be calculated.", "The forces are those of the antiferromagnetic state that was calculated, at 0 K. Its spins then have less symmetry than the crystal, so the fit averages the force constants over their domains, and misses the harmonic forces by 1.0%. Heat that the spins carry is left out, and so is their scattering of phonons. That scattering would lower the lattice's part, above all where the spins are disordered. In our test at 300 K, MnF₂, MnO and MnTe, and NiO and Fe₂O₃ with a U, came out at 0.7 to 1.4 times their measured conductivities, but Cr₂O₃ at 3.4 times.", "The conductivity would be 15% higher without four-phonon scattering, and 1% lower in the relaxation-time approximation.", "Our own correction for the longest sound waves, which phono3py's mesh samples poorly, gives 10% of the conductivity.", "The grains' walls are taken to scatter every phonon. The conductivity in grains includes 0.23 W/(m K) of tunnelling, which was calculated again with the walls' scattering added to the modes' widths. The values by axis within one grain include tunnelling.", "Tunnelling isn't calculated again for the mean values without four-phonon scattering and with one isotope of each element, but is held at 0.23 W/(m K).", "By the fitted force constants, the lowest optical mode at Γ is 52 cm⁻¹, moving the atoms mostly along a, with 75% of its kinetic energy on La and 25% on Se (24% on Se1); and the lowest mode of the waves that double the cell, at q = (0, 0, 1/2), is 29 cm⁻¹, moving the atoms mostly along a, with 52% of its kinetic energy on Se (18% on Se1 and 18% on Se2), 37% on La and 11% on Cr. Under 40 cm⁻¹ the fit can be off by tens of cm⁻¹, and can hide a weak instability. A mode can be low because its atoms are heavy, so these shares needn't show which atom is held most loosely.", "A separate calculation of its harmonic spectrum, by frozen waves, found no imaginary mode at its own wavevectors.", "The remaining notes are on the crystal's structure and ground state.", "Without a U, the gap in r²SCAN of a compound with moments on an open d shell can be several times too narrow."]}, "run_times": {"this_property": ["Drawing of randomly displaced supercells: 2 s on 4 vCPUs (Intel Xeon).", "r²SCAN single point, 2 runs (200 atoms, 2×2×2 k-mesh, spin-polarised): 6.4 to 11 min each on 32 vCPUs.", "r²SCAN single point, 2 runs (120 atoms, 2×2×2 k-mesh, spin-polarised): 3.9 to 4.3 min each on 16 vCPUs (AMD EPYC).", "r²SCAN single point, 16 runs (200 atoms, spin-polarised): from 5.5 min (2×2×2 k-mesh) to 12 min (12 k-points) on 32 vCPUs, summing to 2.2 h.", "r²SCAN single point, 20 runs (spin-polarised): from 3.7 min (120 atoms, 2×2×2 k-mesh) to 7.4 min (160 atoms, 6 k-points) on 16 vCPUs (AMD EPYC), summing to 1.9 h.", "PBEsol+U single point, 2 runs (40 atoms, spin-polarised): 18 s (18 k-points) and 81 s (96 k-points) on 16 vCPUs (AMD EPYC).", "PBEsol+U single point, 5 runs (40 atoms, 18 k-points, spin-polarised): 50 s to 3.6 min each on 4 vCPUs, summing to 9.0 min.", "PBEsol+U single point (40 atoms, 48 k-points, spin-polarised): 4 s on one H100 GPU.", "PBEsol+U search for the lowest filling of the orbitals (40 atoms, 4 k-points, spin-polarised, light settings): 81 s on 4 vCPUs (Intel Xeon Platinum 8259CL).", "PBEsol+U relaxation (40 atoms, 24 k-points, spin-polarised, 6 steps): 1.9 min on 16 vCPUs (Intel Xeon).", "PBEsol+U single point with band energies (40 atoms, 48 k-points, bands at 61 k-points, spin-polarised): 1.8 min on 16 vCPUs (AMD EPYC).", "PBEsol+U single point with band energies (40 atoms, 48 k-points, bands at 5 k-points, spin-polarised): 4 s on one H100 GPU.", "phono3py and FourPhonon, phonon Boltzmann transport with three-phonon scattering and randomly sampled four-phonon processes, after a fit of force constants to given forces (20 atoms, 273 three-phonon q-points): 4.5 min on 16 vCPUs (Intel Xeon).", "Together these used 114 vCPU-hours and 8 s of an H100."]}}